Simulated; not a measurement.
{"formula": "KGaHfCl6", "space_group": "P-31c", "property": "relaxed structure and formation energy", "method": {"name": "r²SCAN+rVV10", "program": "dft"}, "notes": ["A learned potential took the relaxation's first steps, and DFT finished it. No distortion of lower symmetry was looked for, except any that an order of spins or orbitals brings, so the crystal may be unstable against one.", "The values with spin–orbit coupling rest on a further run, with no atom moved. All the others leave it out.", "The hull is built from a list of measured and predicted phases of these elements, in the same method. Most of those were relaxed by a learned potential and then loosely by DFT, which in a few left the potential's cell as it was.", "In our tests the cohesive energies of 22 transition metals missed by 0.4 eV per atom on average, and a compound carries its elements' errors in proportion.", "The formation energy is relative to bcc K, α-Ga, hcp Hf and Cl₂ molecules.", "Our list of phases has no other structure of this formula, so none was compared.", "The gap of a halide in r²SCAN+rVV10 is typically 25 to 35% too narrow, by our tests."], "values": {"formation_energy_eV_per_atom": -1.904, "energy_above_hull_meV_per_atom": 72, "cohesive_energy_eV_per_atom": 3.96, "band_gap_eV": 3.25, "gap_is_direct": false, "least_direct_gap_eV": 3.4, "density_g_per_cm3": 3.16, "volume_Å3_per_atom": 29.23, "magnetic_order": "none", "formation_energy_with_spin_orbit_eV_per_atom": -1.902, "band_gap_with_spin_orbit_eV": 3.22, "least_direct_gap_with_spin_orbit_eV": 3.35, "dimensions_of_bonding": 3, "is_polar": false, "nearest_neighbours_Å": {"Hf–Cl": 2.46, "Ga–Cl": 3.01, "K–Cl": 3.08}, "neighbours": {"K": "6 Cl at 3.08 Å", "Ga": "6 Cl at 3.01 Å [GaCl₆ octahedron, angles 80 to 100°]", "Hf": "6 Cl at 2.46 Å [HfCl₆ octahedron]", "Cl": "1 Hf at 2.46 Å, 1 Ga at 3.01 Å and 1 K at 3.08 Å"}, "lowest_mixture_of_other_formulas": [{"formula": "HfCl4", "space_group": "P2/c", "share_of_atoms": 0.37, "formation_energy_eV_per_atom": -2.168, "structure_is_from": "the Materials Project"}, {"formula": "K2HfCl6", "space_group": "P2_1/c", "share_of_atoms": 0.333, "formation_energy_eV_per_atom": -2.324, "structure_is_from": "Alexandria"}, {"formula": "KGaCl4", "space_group": "P2_1/c", "share_of_atoms": 0.222, "formation_energy_eV_per_atom": -1.789, "structure_is_from": "the Materials Project"}, {"formula": "Ga", "share_of_atoms": 0.074}], "energy_above_that_mixture_meV_per_atom": 72}, "structure": {"cell": {"a": 7.356, "c": 11.229}, "sites": [["K", "2c", "1/3", "2/3", 0.25], ["Ga", "2b", 0, 0, 0], ["Hf", "2d", "2/3", "1/3", 0.25], ["Cl", "12i", 0.0642, 0.3901, 0.624]], "relaxed_in": "r²SCAN+rVV10", "before_relaxation": {"source": "a calculated one from the Alexandria database", "space_group": "P-31c", "cell": {"a": 7.45, "c": 11.898}, "sites": [["K", "2c", "1/3", "2/3", 0.25], ["Ga", "2b", 0, 0, 0], ["Hf", "2d", "2/3", "1/3", 0.25], ["Cl", "12i", 0.0676, 0.392, 0.63]]}}, "notes_on_the_results": {"notes": ["Through its 6 Cl, Ga shares corners with 6 Hf. Through its 6 Cl, Hf shares corners with 6 Ga. That count leaves out K.", "No moments survive from a start with parallel spins.", "The band gap is indirect, from Γ to M. The least direct gap lies at Γ."], "on_the_method": {"known_error": "On compounds with a large volume per atom in our tests, it missed measured formation enthalpies by 0.06 eV per atom and volumes by 1.7% on average. Its competing phases and elements may have used any of our builds. Put on one zero, their energies agreed within 0.13 meV per atom in nine of ten, but about one magnetic run in fifty ended in another state."}}, "run_times": {"relaxation_and_ground_state": ["The learned potential PET-MAD, first guess at the structure, which DFT may not use (18 atoms): 15 s on 4 vCPUs (Intel Xeon).", "r²SCAN+rVV10 single point, 2 runs (18 atoms, 18 k-points): 13 s and 25 s (spin-polarised) on 4 vCPUs (Intel Xeon).", "r²SCAN+rVV10 relaxation, 2 runs (18 atoms): 11 s (18 k-points, 6 steps) and 11 s (81 k-points, 2 steps) on 16 vCPUs (Intel Xeon).", "r²SCAN+rVV10 single point with band energies (18 atoms, 18 k-points, bands at 25 k-points): 15 s on 16 vCPUs (Intel Xeon).", "r²SCAN+rVV10 single point with band energies (18 atoms, 18 k-points, bands at 9 k-points): 19 s on 4 vCPUs (Intel Xeon).", "r²SCAN+rVV10+SOC single point with band energies (18 atoms, 18 k-points, bands at 8 k-points): 26 s on 16 vCPUs (Intel Xeon).", "Together these used 22 vCPU-minutes."]}}